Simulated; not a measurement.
{"formula": "Mg14CrZn", "space_group": "Amm2", "property": "magnetic ground state among collinear orders", "method": {"name": "r²SCAN", "program": "dft", "known_error": "On metals of V to Ni other than oxides and halides in our tests, it told rightly whether a magnet has a net moment or is an antiferromagnet in 82 of 96, made strong magnets' net moments 14% too large on average, and gave moments to 13 of 22 that have no magnetic order. Its competing phases and elements may have used any of our builds. Put on one zero, their energies agreed within 0.13 meV per atom in nine of ten, but about one magnetic run in fifty ended in another state."}, "notes": ["The moments are spins alone, and a site's is that within a sphere whose radius is about 0.4 of its atom's shortest bond.", "A label such as Mg5 counts that element's sites, in the structure's order.", "r²SCAN puts the magnetic metals Cr, Fe and Co too low in energy beside many of their compounds, so one that has been made can seem unstable, most of all where that element is among its competing phases.", "Plain r²SCAN's moments in the antiferromagnetic metals that we tested were about right where the measured ones are large, but 1 to 2 μB too high where those are about 2 μB or less. Plain r²SCAN also gives moments, small or large, to many metals that have no magnetic order."], "caution": "Some of these results are doubtful; see the notes after them.", "structure": {"cell": {"a": 10.092, "b": 6.252, "c": 10.834}, "sites": [["Mg", "2a", 0, 0, 0], ["Mg", "2a", 0, 0, 0.5007], ["Mg", "4c", 0.2513, 0, 0.1662], ["Mg", "4c", 0.2539, 0, 0.6666], ["Mg", "4d", 0, 0.2495, 0.7525], ["Mg", "4e", 0.5, 0.2482, 0.2469], ["Mg", "8f", 0.262, 0.2505, 0.9203], ["Cr", "2b", 0.5, 0, 0.0014], ["Zn", "2b", 0.5, 0, 0.5013]], "relaxed_in": "r²SCAN", "starting_structure": "a calculated one from the Alexandria database"}, "values": {"magnetic_order": "antiferromagnetic", "kind_of_order_is_decided_in_this_method": true, "net_moment_μB_per_formula_unit": 0.0, "site_moments_μB": {"Mg5": [0.03, -0.03, 0.0], "Cr": [4.03, -4.03]}, "list_of_orders": [{"order": "the ground state's order (spins opposed in 2/3 of the Cr–Cr pairs at 6.26 Å and none at 10.09 Å)", "energy_meV_per_magnetic_atom": -71}, {"order": "spins opposed in 2/3 of the Cr–Cr pairs at 6.26 Å and all at 10.09 Å", "energy_meV_per_magnetic_atom": -62}, {"order": "parallel spins", "energy_meV_per_magnetic_atom": 0}, {"order": "spins opposed in none of the Cr–Cr pairs at 6.26 Å and all at 10.09 Å", "energy_meV_per_magnetic_atom": 42}]}, "ground_state": {"method": "r²SCAN", "program": "dft", "energy_above_hull_meV_per_atom": 51}, "notes_on_the_results": {"notes": ["By their coarse meshes of k-points, the list's energies can be several meV off.", "Spins are opposed in 2/3 of the Cr–Cr pairs at 6.25 Å. The spins form alternating (011) layers, 5.4 Å apart. With its spins parallel, the net moment is 4.34 μB per formula unit, which counts the spin outside the spheres too.", "This is the lowest state found from six collinear starts. The list's distances and energies, per Cr, are from rougher runs with fewer k-points, on the structure relaxed from parallel spins. With the two compared states relaxed and with the full k-points, this state lies 67 meV per Cr below parallel spins. The list leaves out further states, from −20 up.", "In its magnetic order, a distortion strains the crystal by up to 0.2%, which is averaged out in the structure that is given."]}}